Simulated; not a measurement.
{"formula": "GaF2", "space_group": "C2/c", "property": "Bader charges", "method": {"name": "r²SCAN, with Bader's analysis of the density", "program": "our DFT code", "known_error": "In our tests on over 100 crystals, our DFT code's and VASP's mean charges of an element differed by 0.01 e in the median, and by about 0.3 e at most, in perchlorates, where our DFT code's match a calculation with all the electrons."}, "notes": ["Sites are numbered by element in the order of the structure's list, and are given only where an element's atoms differ by 0.05 e or more.", "A Bader charge is not an oxidation state: in a salt it's usually smaller, and in an alloy it also counts how the atoms share the space.", "Our own script averages the atoms' charges, and gives any maximum of the density on a bond between two like atoms of a non-metal or metalloid to those atoms.", "The remaining notes are on the crystal's structure and ground state.", "The gap of a halide in r²SCAN is typically 25 to 35% too narrow, by our tests."], "values": {"mean_charges_e": {"Ga": 1.56, "F": -0.78}, "charges_of_unlike_sites_e": {"Ga1": 2.22, "Ga2": 0.91}, "mean_basin_volumes_Å3": {"Ga": 13.7, "F": 13.2}}, "structure": {"cell": {"a": 12.691, "b": 4.897, "c": 5.381, "beta": 106.69}, "sites": [["Ga", "4c", 0.25, 0.25, 0], ["Ga", "4e", 0, 0.2469, 0.25], ["F", "8f", 0.1085, 0.1079, 0.9306], ["F", "8f", 0.2063, 0.4526, 0.681]], "relaxed_in": "r²SCAN", "starting_structure": "a calculated one from the Alexandria database"}, "ground_state": {"method": "r²SCAN", "program": "our DFT code", "energy_above_hull_meV_per_atom": 96, "magnetic_order": "none"}, "run_times": {"this_property": ["Our DFT code, r²SCAN single point with Bader charges (12 atoms, 240 k-points): 24 s on 4 vCPUs (AMD EPYC)."]}}